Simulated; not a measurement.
{"material": "amorphous Mg₀.₉Al₀.₁O₀.₆₄N₀.₂₇ on 4H-SiC", "family": "amorphous insulators on GaN and silicon carbide", "design": {"channel": "4H-SiC", "host": "Mg", "guest": "Al", "share": 0.1, "nitrogen": 0.3}, "what": "one periodic stack of amorphous Mg₀.₉Al₀.₁O₀.₆₄N₀.₂₇ and 4H-SiC(0001), with two interfaces", "formula": "Al7Mg63C120H24N23O51Si120", "method": "Quenched from the melt with the learned potential PET-MAD, and partly relaxed in r²SCAN with the channel's inner planes held. The barriers use this stack's line-up, HSE06 edges for the channel, and dielectric-dependent PBE0 edges for the vibrating glass. The channel is two mirrored halves, whose backs are capped with hydrogen and face each other across a gap.", "check_against_measurements": {"summary": "Barriers for holes were compared with 18 photoemission values from three groups, mostly of simple oxides on GaN. A change of insulator within one group's values was 0.63 eV off, against 1.03 eV for predicting no change, but among the metal oxides alone it was hardly better than predicting no change. Barriers for electrons failed the same check (1.6 eV off, no better than no change), and oxynitrides, the interface's own dipole and the other properties are unchecked.", "properties": {"barrier for holes": {"bar": "missed, with an error in a change of 0.63 eV, where 0.5 was allowed and predicting no change gives 1.03", "least_change_taken_as_resolved": "0.65 eV"}}, "failed": {"barrier for electrons": "an error in a change of 1.63 eV, against a bar of 0.50 and 1.60 for predicting no change"}}, "known_limit": "Against 12 measured cases on GaN and SiC, ten of this method's conduction edges were within about 0.8 eV, as often high as low. MgO's was about 3 eV too low, and that of an oxide of Al and Ti 1.5 eV too high. So a change in the barrier for electrons between insulators was no better than predicting none.", "caveats": ["By our own rule, a cell is partly crystallised if its cations' strongest Bragg peak is over half a perfect crystal's. Glassy ones have 0.15 to 0.4 of it, and some lie between.", "The hybrid's gaps of these glasses can miss those of real films by about 2 eV either way. Silica's is 9.9 eV against a measured 8.9 (Afanas'ev and Stesmans, 2000), and MgO's barriers on GaN are 2.3 eV for holes and 0.1 for electrons, against a measured 1.2 and 2.8 (Supardan and colleagues, 2019)."], "why_null": "On GaN, this method put the conduction edge about 3 eV too low for MgO, and 1.5 eV too high for an oxide of Al and Ti, so it gives no barrier for electrons for insulators like those.", "quench_ps": 13.8, "partly_crystallised": false, "strongest_bragg_peak_of_the_cations": 0.486, "barriers_ev": {"electrons": null, "holes": 1.472}, "r2scan_gap_at_one_k_point_ev": 1.088, "largest_force_left_ev_angstrom": 0.041, "structure_from_learned_potential": {"lattice_angstrom": [[9.228, 5.328, 0.0], [-9.228, 5.328, 0.0], [0.0, 0.0, 48.088]], "sites_fractional": [["Si", 0.0011, 0.5004, 0.5698], ["Si", 0.1719, 0.8364, 0.5699], ["Si", 0.0099, 0.0007, 0.5687], ["Si", 0.1663, 0.3331, 0.5698], ["Si", 0.3308, 0.6677, 0.5704], ["Si", 0.34, 0.1688, 0.5693], ["Si", 0.4989, 0.4991, 0.5726], ["Si", 0.6666, 0.8338, 0.5689], ["Si", 0.5052, 0.0065, 0.5691], ["Si", 0.6727, 0.3433, 0.5715], ["Si", 0.8378, 0.672, 0.572], ["Si", 0.8347, 0.1711, 0.5681], ["C", 0.1669, 0.6686, 0.5567], ["C", 0.3369, 0.0014, 0.5565], ["C", 0.1716, 0.1696, 0.5568], ["C", 0.3327, 0.5004, 0.5576], ["C", 0.5012, 0.836, 0.557], ["C", 0.5029, 0.3367, 0.557], ["C", 0.667, 0.6673, 0.5577], ["C", 0.838, 0.0017, 0.5575], ["C", 0.6696, 0.1716, 0.5563], ["C", 0.838, 0.5061, 0.5568], ["C", 0.0054, 0.8352, 0.5566], ["C", 0.0022, 0.3343, 0.5562], ["Si", 0.1662, 0.667, 0.5176], ["Si", 0.3339, 0.0001, 0.5173], ["Si", 0.1679, 0.1675, 0.5174], ["Si", 0.3334, 0.4998, 0.5181], ["Si", 0.4999, 0.8334, 0.5176], ["Si", 0.5008, 0.3346, 0.518], ["Si", 0.6663, 0.6659, 0.5182], ["Si", 0.8341, 0.9999, 0.5175], ["Si", 0.6669, 0.168, 0.5174], ["Si", 0.8339, 0.5013, 0.518], ["Si", 0.0007, 0.8328, 0.5175], ["Si", 0.0005, 0.3339, 0.5172], ["C", 0.1667, 0.5, 0.5045], ["C", 0.3333, 0.8333, 0.5045], ["C", 0.1667, 1.0, 0.5045], ["C", 0.3333, 0.3333, 0.5045], ["C", 0.5, 0.6667, 0.5045], ["C", 0.5, 0.1667, 0.5045], ["C", 0.6667, 0.5, 0.5045], ["C", 0.8333, 0.8333, 0.5045], ["C", 0.6667, 1.0, 0.5045], ["C", 0.8333, 0.3333, 0.5045], ["C", 0.0, 0.6667, 0.5045], ["C", 0.0, 0.1667, 0.5045], ["Si", 0.1667, 0.5, 0.4652], ["Si", 0.3333, 0.8333, 0.4652], ["Si", 0.1667, 1.0, 0.4652], ["Si", 0.3333, 0.3333, 0.4652], ["Si", 0.5, 0.6667, 0.4652], ["Si", 0.5, 0.1667, 0.4652], ["Si", 0.6667, 0.5, 0.4652], ["Si", 0.8333, 0.8333, 0.4652], ["Si", 0.6667, 1.0, 0.4652], ["Si", 0.8333, 0.3333, 0.4652], ["Si", 0.0, 0.6667, 0.4652], ["Si", 0.0, 0.1667, 0.4652], ["C", 0.1667, 0.6667, 0.452], ["C", 0.3333, 0.0, 0.452], ["C", 0.1667, 0.1667, 0.452], ["C", 0.3333, 0.5, 0.452], ["C", 0.5, 0.8333, 0.452], ["C", 0.5, 0.3333, 0.452], ["C", 0.6667, 0.6667, 0.452], ["C", 0.8333, 0.0, 0.452], ["C", 0.6667, 0.1667, 0.452], ["C", 0.8333, 0.5, 0.452], ["C", 0.0, 0.8333, 0.452], ["C", 0.0, 0.3333, 0.452], ["Si", 0.1667, 0.6667, 0.4128], ["Si", 0.3333, 0.0, 0.4128], ["Si", 0.1667, 0.1667, 0.4128], ["Si", 0.3333, 0.5, 0.4128], ["Si", 0.5, 0.8333, 0.4128], ["Si", 0.5, 0.3333, 0.4128], ["Si", 0.6667, 0.6667, 0.4128], ["Si", 0.8333, 0.0, 0.4128], ["Si", 0.6667, 0.1667, 0.4128], ["Si", 0.8333, 0.5, 0.4128], ["Si", 0.0, 0.8333, 0.4128], ["Si", 0.0, 0.3333, 0.4128], ["C", 1.0, 0.5, 0.3998], ["C", 0.1667, 0.8333, 0.3998], ["C", 0.0, 0.0, 0.3998], ["C", 0.1667, 0.3333, 0.3998], ["C", 0.3333, 0.6667, 0.3998], ["C", 0.3333, 0.1667, 0.3998], ["C", 0.5, 0.5, 0.3998], ["C", 0.6667, 0.8333, 0.3998], ["C", 0.5, 1.0, 0.3998], ["C", 0.6667, 0.3333, 0.3998], ["C", 0.8333, 0.6667, 0.3998], ["C", 0.8333, 0.1667, 0.3998], ["Si", 1.0, 0.5, 0.3604], ["Si", 0.1667, 0.8333, 0.3604], ["Si", 0.0, 0.0, 0.3604], ["Si", 0.1667, 0.3333, 0.3604], ["Si", 0.3333, 0.6667, 0.3604], ["Si", 0.3333, 0.1667, 0.3604], ["Si", 0.5, 0.5, 0.3604], ["Si", 0.6667, 0.8333, 0.3604], ["Si", 0.5, 1.0, 0.3604], ["Si", 0.6667, 0.3333, 0.3604], ["Si", 0.8333, 0.6667, 0.3604], ["Si", 0.8333, 0.1667, 0.3604], ["C", 0.1667, 0.6667, 0.3473], ["C", 0.3333, 0.0, 0.3473], ["C", 0.1667, 0.1667, 0.3473], ["C", 0.3333, 0.5, 0.3473], ["C", 0.5, 0.8333, 0.3473], ["C", 0.5, 0.3333, 0.3473], ["C", 0.6667, 0.6667, 0.3473], ["C", 0.8333, 0.0, 0.3473], ["C", 0.6667, 0.1667, 0.3473], ["C", 0.8333, 0.5, 0.3473], ["C", 0.0, 0.8333, 0.3473], ["C", 0.0, 0.3333, 0.3473], ["H", 0.1667, 0.6667, 0.3251], ["H", 0.3333, 0.0, 0.3251], ["H", 0.1667, 0.1667, 0.3251], ["H", 0.3333, 0.5, 0.3251], ["H", 0.5, 0.8333, 0.3251], ["H", 0.5, 0.3333, 0.3251], ["H", 0.6667, 0.6667, 0.3251], ["H", 0.8333, 0.0, 0.3251], ["H", 0.6667, 0.1667, 0.3251], ["H", 0.8333, 0.5, 0.3251], ["H", 0.0, 0.8333, 0.3251], ["H", 0.0, 0.3333, 0.3251], ["Si", 0.0029, 0.5087, 0.9988], ["Si", 0.1644, 0.8362, 0.9968], ["Si", 0.9971, 0.0049, 0.0003], ["Si", 0.1667, 0.3412, 0.0017], ["Si", 0.3348, 0.6717, 0.9998], ["Si", 0.3323, 0.165, 0.0014], ["Si", 0.4939, 0.4968, 0.0004], ["Si", 0.6674, 0.8416, 0.0006], ["Si", 0.4996, 0.0025, 0.9999], ["Si", 0.6609, 0.3323, 0.9976], ["Si", 0.8305, 0.6718, 0.0002], ["Si", 0.8379, 0.1765, 0.9967], ["C", 0.1689, 0.6735, 0.0127], ["C", 0.3314, 0.9991, 0.0131], ["C", 0.1656, 0.1696, 0.0131], ["C", 0.3342, 0.5051, 0.0138], ["C", 0.5005, 0.8372, 0.0133], ["C", 0.4975, 0.3336, 0.0133], ["C", 0.6629, 0.6689, 0.0123], ["C", 0.8335, 0.0064, 0.0129], ["C", 0.6672, 0.1698, 0.012], ["C", 0.8299, 0.5035, 0.0119], ["C", 0.998, 0.8369, 0.0122], ["C", 0.9998, 0.3394, 0.0133], ["Si", 0.1672, 0.6682, 0.0518], ["Si", 0.3329, 0.9991, 0.0522], ["Si", 0.1662, 0.1669, 0.0525], ["Si", 0.3333, 0.501, 0.0527], ["Si", 0.5, 0.8342, 0.0524], ["Si", 0.5001, 0.3333, 0.0524], ["Si", 0.6661, 0.6668, 0.0522], ["Si", 0.8334, 0.0018, 0.0521], ["Si", 0.6673, 0.1676, 0.0515], ["Si", 0.8327, 0.5003, 0.0516], ["Si", 1.0, 0.8335, 0.0519], ["Si", 0.9992, 0.3342, 0.0521], ["C", 0.1667, 0.5, 0.0653], ["C", 0.3333, 0.8333, 0.0653], ["C", 0.1667, 1.0, 0.0653], ["C", 0.3333, 0.3333, 0.0653], ["C", 0.5, 0.6667, 0.0653], ["C", 0.5, 0.1667, 0.0653], ["C", 0.6667, 0.5, 0.0653], ["C", 0.8333, 0.8333, 0.0653], ["C", 0.6667, 1.0, 0.0653], ["C", 0.8333, 0.3333, 0.0653], ["C", 0.0, 0.6667, 0.0653], ["C", 0.0, 0.1667, 0.0653], ["Si", 0.1667, 0.5, 0.1047], ["Si", 0.3333, 0.8333, 0.1047], ["Si", 0.1667, 1.0, 0.1047], ["Si", 0.3333, 0.3333, 0.1047], ["Si", 0.5, 0.6667, 0.1047], ["Si", 0.5, 0.1667, 0.1047], ["Si", 0.6667, 0.5, 0.1047], ["Si", 0.8333, 0.8333, 0.1047], ["Si", 0.6667, 1.0, 0.1047], ["Si", 0.8333, 0.3333, 0.1047], ["Si", 0.0, 0.6667, 0.1047], ["Si", 0.0, 0.1667, 0.1047], ["C", 0.1667, 0.6667, 0.1178], ["C", 0.3333, 0.0, 0.1178], ["C", 0.1667, 0.1667, 0.1178], ["C", 0.3333, 0.5, 0.1178], ["C", 0.5, 0.8333, 0.1178], ["C", 0.5, 0.3333, 0.1178], ["C", 0.6667, 0.6667, 0.1178], ["C", 0.8333, 0.0, 0.1178], ["C", 0.6667, 0.1667, 0.1178], ["C", 0.8333, 0.5, 0.1178], ["C", 0.0, 0.8333, 0.1178], ["C", 0.0, 0.3333, 0.1178], ["Si", 0.1667, 0.6667, 0.1571], ["Si", 0.3333, 0.0, 0.1571], ["Si", 0.1667, 0.1667, 0.1571], ["Si", 0.3333, 0.5, 0.1571], ["Si", 0.5, 0.8333, 0.1571], ["Si", 0.5, 0.3333, 0.1571], ["Si", 0.6667, 0.6667, 0.1571], ["Si", 0.8333, 0.0, 0.1571], ["Si", 0.6667, 0.1667, 0.1571], ["Si", 0.8333, 0.5, 0.1571], ["Si", 0.0, 0.8333, 0.1571], ["Si", 0.0, 0.3333, 0.1571], ["C", 1.0, 0.5, 0.1701], ["C", 0.1667, 0.8333, 0.1701], ["C", 0.0, 0.0, 0.1701], ["C", 0.1667, 0.3333, 0.1701], ["C", 0.3333, 0.6667, 0.1701], ["C", 0.3333, 0.1667, 0.1701], ["C", 0.5, 0.5, 0.1701], ["C", 0.6667, 0.8333, 0.1701], ["C", 0.5, 1.0, 0.1701], ["C", 0.6667, 0.3333, 0.1701], ["C", 0.8333, 0.6667, 0.1701], ["C", 0.8333, 0.1667, 0.1701], ["Si", 1.0, 0.5, 0.2094], ["Si", 0.1667, 0.8333, 0.2094], ["Si", 0.0, 0.0, 0.2094], ["Si", 0.1667, 0.3333, 0.2094], ["Si", 0.3333, 0.6667, 0.2094], ["Si", 0.3333, 0.1667, 0.2094], ["Si", 0.5, 0.5, 0.2094], ["Si", 0.6667, 0.8333, 0.2094], ["Si", 0.5, 1.0, 0.2094], ["Si", 0.6667, 0.3333, 0.2094], ["Si", 0.8333, 0.6667, 0.2094], ["Si", 0.8333, 0.1667, 0.2094], ["C", 0.1667, 0.6667, 0.2226], ["C", 0.3333, 0.0, 0.2226], ["C", 0.1667, 0.1667, 0.2226], ["C", 0.3333, 0.5, 0.2226], ["C", 0.5, 0.8333, 0.2226], ["C", 0.5, 0.3333, 0.2226], ["C", 0.6667, 0.6667, 0.2226], ["C", 0.8333, 0.0, 0.2226], ["C", 0.6667, 0.1667, 0.2226], ["C", 0.8333, 0.5, 0.2226], ["C", 0.0, 0.8333, 0.2226], ["C", 0.0, 0.3333, 0.2226], ["H", 0.1667, 0.6667, 0.2448], ["H", 0.3333, 0.0, 0.2448], ["H", 0.1667, 0.1667, 0.2448], ["H", 0.3333, 0.5, 0.2448], ["H", 0.5, 0.8333, 0.2448], ["H", 0.5, 0.3333, 0.2448], ["H", 0.6667, 0.6667, 0.2448], ["H", 0.8333, 0.0, 0.2448], ["H", 0.6667, 0.1667, 0.2448], ["H", 0.8333, 0.5, 0.2448], ["H", 0.0, 0.8333, 0.2448], ["H", 0.0, 0.3333, 0.2448], ["O", 0.3273, 0.1573, 0.9672], ["O", 0.337, 0.158, 0.6035], ["Mg", 0.4904, 0.0106, 0.8939], ["O", 0.3085, 0.0175, 0.7074], ["O", 0.5823, 0.1984, 0.6552], ["O", 0.0528, 0.6546, 0.6467], ["Mg", 0.0887, 0.5231, 0.6746], ["Al", 0.7362, 0.3422, 0.6744], ["Mg", 0.1762, 0.1856, 0.9515], ["O", 0.3475, 0.676, 0.9657], ["N", 0.6586, 0.8452, 0.7545], ["O", 0.6074, 0.0787, 0.741], ["O", 0.3817, 0.2408, 0.752], ["Mg", 0.5626, 0.9436, 0.7753], ["Mg", 0.839, 0.1219, 0.8883], ["O", 0.8213, 0.6787, 0.9636], ["Mg", 0.6644, 0.6705, 0.622], ["Mg", 0.6387, 0.8256, 0.8947], ["Mg", 0.9747, 0.3103, 0.8387], ["Al", 0.0968, 0.5485, 0.7393], ["N", 0.593, 0.8112, 0.8539], ["N", 0.2892, 0.2931, 0.9174], ["Mg", 0.3485, 0.2149, 0.7918], ["O", 0.6399, 0.7375, 0.6603], ["N", 0.1597, 0.8423, 0.9615], ["Mg", 0.4399, 0.702, 0.6743], ["N", 0.0791, 0.6431, 0.7088], ["O", 0.1822, 0.6324, 0.8623], ["Mg", 0.4981, 0.8437, 0.6218], ["O", 0.0591, 0.1585, 0.7611], ["Mg", 0.9467, 0.1928, 0.6852], ["Mg", 0.026, 0.3671, 0.9471], ["O", 0.6183, 0.0358, 0.8101], ["Mg", 0.829, 0.9091, 0.6728], ["Mg", 0.2996, 0.3644, 0.6808], ["O", 0.8455, 0.943, 0.8191], ["Mg", 0.858, 0.5216, 0.6245], ["O", 0.066, 0.2855, 0.8723], ["Al", 0.5028, 0.6412, 0.8316], ["N", 0.8484, 0.183, 0.9616], ["Mg", 0.9921, 0.8502, 0.9461], ["N", 0.3232, 0.6733, 0.6054], ["Mg", 0.8208, 0.0079, 0.9413], ["O", 0.638, 0.3111, 0.7068], ["Mg", 0.2204, 0.4915, 0.883], ["N", 0.8909, 0.4299, 0.8225], ["Mg", 0.3177, 0.5009, 0.6221], ["N", 0.0409, 0.8088, 0.8565], ["N", 0.3171, 0.2022, 0.6576], ["Mg", 0.4346, 0.0353, 0.8134], ["Mg", 0.3732, 0.7721, 0.847], ["O", 0.0226, 0.0027, 0.6034], ["O", 0.5137, 0.0157, 0.6039], ["N", 0.4645, 0.4932, 0.7089], ["Mg", 0.1373, 0.8696, 0.7791], ["O", 0.1295, 0.2155, 0.7016], ["Mg", 0.8291, 0.5035, 0.9539], ["N", 0.8458, 0.688, 0.6069], ["Mg", 0.0161, 0.8334, 0.6275], ["Mg", 0.7425, 0.2976, 0.7402], ["Mg", 0.6986, 0.2453, 0.8272], ["O", 0.4762, 0.1629, 0.9138], ["Mg", 0.56, 0.4111, 0.7351], ["O", 0.1775, 0.3497, 0.9677], ["O", 0.1041, 0.2744, 0.813], ["O", 0.6709, 0.846, 0.9661], ["Al", 0.1956, 0.9783, 0.8449], ["O", 0.0788, 0.6631, 0.7692], ["Mg", 0.662, 0.1607, 0.9441], ["Mg", 0.7482, 0.7842, 0.7868], ["Mg", 0.392, 0.243, 0.889], ["O", 0.4874, 0.4893, 0.9658], ["Mg", 0.0271, 0.0726, 0.7994], ["Mg", 0.1769, 0.1668, 0.6256], ["Mg", 0.3354, 0.4987, 0.9382], ["Mg", 0.1831, 0.7865, 0.8839], ["O", 0.3522, 0.9212, 0.776], ["N", 0.6502, 0.3303, 0.9621], ["Al", 0.7067, 0.9755, 0.8335], ["O", 0.4006, 0.7061, 0.8109], ["O", 0.9924, 0.8712, 0.6698], ["Mg", 0.4723, 0.3105, 0.9435], ["Mg", 0.4982, 0.326, 0.6254], ["Mg", 0.0824, 0.3411, 0.7757], ["Mg", 0.2947, 0.8346, 0.6959], ["Mg", 0.0057, 0.6104, 0.844], ["Mg", 0.2284, 0.3066, 0.8446], ["O", 0.4958, 0.9959, 0.9655], ["Mg", 0.9624, 0.6805, 0.6796], ["O", 0.941, 0.091, 0.6503], ["N", 0.3619, 0.8415, 0.6537], ["Mg", 0.4545, 0.6421, 0.7356], ["O", 0.1838, 0.8469, 0.6051], ["Mg", 0.8881, 0.8652, 0.8617], ["N", 0.489, 0.4957, 0.608], ["Mg", 0.9129, 0.6685, 0.746], ["N", 0.0085, 0.522, 0.9643], ["O", 0.3523, 0.9509, 0.8518], ["O", 0.9453, 0.3787, 0.7523], ["N", 0.2455, 0.5232, 0.7528], ["Mg", 0.8538, 0.0085, 0.6159], ["Mg", 0.5003, 0.8374, 0.9416], ["O", 0.3727, 0.4996, 0.853], ["Al", 0.217, 0.7255, 0.6279], ["O", 0.8043, 0.0083, 0.706], ["Mg", 0.1085, 0.1499, 0.8938], ["Mg", 0.1848, 0.675, 0.9441], ["N", 0.6794, 0.3514, 0.606], ["Mg", 0.4542, 0.1822, 0.6856], ["Mg", 0.6803, 0.1867, 0.6222], ["N", 0.9029, 0.9637, 0.9014], ["Mg", 0.3776, 0.0328, 0.6335], ["O", 0.7635, 0.5216, 0.6656], ["O", 0.2319, 0.1399, 0.8622], ["Mg", 0.1612, 0.0565, 0.6859], ["O", 0.189, 0.0238, 0.8079], ["Mg", 0.2353, 0.2944, 0.7369], ["O", 0.0029, 0.4864, 0.6036], ["Mg", 0.642, 0.4542, 0.7997], ["Mg", 0.9876, 0.3213, 0.6271], ["O", 0.8338, 0.1687, 0.603], ["O", 0.1716, 0.5108, 0.9203], ["Mg", 0.639, 0.6661, 0.9499], ["O", 0.9963, 0.0116, 0.9652], ["N", 0.7395, 0.4815, 0.7603], ["O", 0.6225, 0.6175, 0.81], ["O", 0.5208, 0.6757, 0.9208], ["O", 0.948, 0.8491, 0.7641], ["Mg", 0.9043, 0.4809, 0.7835], ["Mg", 0.4116, 0.07, 0.7434], ["Al", 0.6343, 0.9403, 0.7244], ["N", 0.5178, 0.2516, 0.814], ["N", 0.9003, 0.3369, 0.6652], ["N", 0.6579, 0.0121, 0.9132], ["O", 0.4652, 0.8071, 0.7095], ["Mg", 0.8968, 0.986, 0.7435], ["O", 0.7835, 0.146, 0.8513], ["O", 0.3211, 0.8492, 0.9141], ["Mg", 0.2771, 0.6865, 0.7813], ["Mg", 0.625, 0.5697, 0.6817], ["Mg", 0.338, 0.9998, 0.9434], ["O", 0.2616, 0.5082, 0.6612], ["O", 0.1537, 0.321, 0.6053], ["O", 0.6687, 0.8459, 0.6042]]}, "structure_after_r2scan": {"lattice_angstrom": [[9.228, 5.328, 0.0], [-9.228, 5.328, 0.0], [0.0, 0.0, 48.088]], "sites_fractional": [["Si", 0.9989, 0.4959, 0.5693], ["Si", 0.1694, 0.8305, 0.5705], ["Si", 0.0081, 0.996, 0.5684], ["Si", 0.1641, 0.3271, 0.5698], ["Si", 0.3278, 0.6604, 0.5704], ["Si", 0.3374, 0.1632, 0.5688], ["Si", 0.4964, 0.4922, 0.5725], ["Si", 0.6644, 0.8283, 0.5691], ["Si", 0.5018, 0.0006, 0.5688], ["Si", 0.6711, 0.3373, 0.5716], ["Si", 0.8364, 0.6668, 0.5725], ["Si", 0.8334, 0.165, 0.5682], ["C", 0.1652, 0.6642, 0.5568], ["C", 0.3339, 0.9957, 0.5566], ["C", 0.1697, 0.1652, 0.5565], ["C", 0.3312, 0.4951, 0.5576], ["C", 0.499, 0.8307, 0.5572], ["C", 0.5016, 0.3313, 0.557], ["C", 0.6657, 0.6626, 0.5582], ["C", 0.8359, 0.9965, 0.5576], ["C", 0.6681, 0.1663, 0.5567], ["C", 0.8356, 0.5013, 0.557], ["C", 0.0035, 0.8299, 0.5569], ["C", 0.0003, 0.3295, 0.5564], ["Si", 0.166, 0.6665, 0.5176], ["Si", 0.3332, 0.9989, 0.5173], ["Si", 0.1677, 0.167, 0.5173], ["Si", 0.333, 0.4988, 0.518], ["Si", 0.4995, 0.8324, 0.5176], ["Si", 0.5007, 0.3336, 0.5179], ["Si", 0.6662, 0.665, 0.5183], ["Si", 0.8336, 0.999, 0.5175], ["Si", 0.6668, 0.1672, 0.5175], ["Si", 0.8335, 0.5007, 0.518], ["Si", 0.0006, 0.8318, 0.5176], ["Si", 0.0002, 0.333, 0.5172], ["C", 0.1667, 0.5, 0.5045], ["C", 0.3333, 0.8333, 0.5045], ["C", 0.1667, 1.0, 0.5045], ["C", 0.3333, 0.3333, 0.5045], ["C", 0.5, 0.6667, 0.5045], ["C", 0.5, 0.1667, 0.5045], ["C", 0.6667, 0.5, 0.5045], ["C", 0.8333, 0.8333, 0.5045], ["C", 0.6667, 1.0, 0.5045], ["C", 0.8333, 0.3333, 0.5045], ["C", 0.0, 0.6667, 0.5045], ["C", 0.0, 0.1667, 0.5045], ["Si", 0.1667, 0.5, 0.4652], ["Si", 0.3333, 0.8333, 0.4652], ["Si", 0.1667, 1.0, 0.4652], ["Si", 0.3333, 0.3333, 0.4652], ["Si", 0.5, 0.6667, 0.4652], ["Si", 0.5, 0.1667, 0.4652], ["Si", 0.6667, 0.5, 0.4652], ["Si", 0.8333, 0.8333, 0.4652], ["Si", 0.6667, 1.0, 0.4652], ["Si", 0.8333, 0.3333, 0.4652], ["Si", 0.0, 0.6667, 0.4652], ["Si", 0.0, 0.1667, 0.4652], ["C", 0.1667, 0.6667, 0.452], ["C", 0.3333, 0.0, 0.452], ["C", 0.1667, 0.1667, 0.452], ["C", 0.3333, 0.5, 0.452], ["C", 0.5, 0.8333, 0.452], ["C", 0.5, 0.3333, 0.452], ["C", 0.6667, 0.6667, 0.452], ["C", 0.8333, 0.0, 0.452], ["C", 0.6667, 0.1667, 0.452], ["C", 0.8333, 0.5, 0.452], ["C", 0.0, 0.8333, 0.452], ["C", 0.0, 0.3333, 0.452], ["Si", 0.1667, 0.6667, 0.4128], ["Si", 0.3333, 0.0, 0.4128], ["Si", 0.1667, 0.1667, 0.4128], ["Si", 0.3333, 0.5, 0.4128], ["Si", 0.5, 0.8333, 0.4128], ["Si", 0.5, 0.3333, 0.4128], ["Si", 0.6667, 0.6667, 0.4128], ["Si", 0.8333, 0.0, 0.4128], ["Si", 0.6667, 0.1667, 0.4128], ["Si", 0.8333, 0.5, 0.4128], ["Si", 0.0, 0.8333, 0.4128], ["Si", 0.0, 0.3333, 0.4128], ["C", 1.0, 0.5, 0.3998], ["C", 0.1667, 0.8333, 0.3998], ["C", 0.0, 0.0, 0.3998], ["C", 0.1667, 0.3333, 0.3998], ["C", 0.3333, 0.6667, 0.3998], ["C", 0.3333, 0.1667, 0.3998], ["C", 0.5, 0.5, 0.3998], ["C", 0.6667, 0.8333, 0.3998], ["C", 0.5, 1.0, 0.3998], ["C", 0.6667, 0.3333, 0.3998], ["C", 0.8333, 0.6667, 0.3998], ["C", 0.8333, 0.1667, 0.3998], ["Si", 1.0, 0.5, 0.3604], ["Si", 0.1667, 0.8333, 0.3604], ["Si", 0.0, 0.0, 0.3604], ["Si", 0.1667, 0.3333, 0.3604], ["Si", 0.3333, 0.6667, 0.3604], ["Si", 0.3333, 0.1667, 0.3604], ["Si", 0.5, 0.5, 0.3604], ["Si", 0.6667, 0.8333, 0.3604], ["Si", 0.5, 1.0, 0.3604], ["Si", 0.6667, 0.3333, 0.3604], ["Si", 0.8333, 0.6667, 0.3604], ["Si", 0.8333, 0.1667, 0.3604], ["C", 0.1667, 0.6667, 0.3473], ["C", 0.3333, 0.0, 0.3473], ["C", 0.1667, 0.1667, 0.3473], ["C", 0.3333, 0.5, 0.3473], ["C", 0.5, 0.8333, 0.3473], ["C", 0.5, 0.3333, 0.3473], ["C", 0.6667, 0.6667, 0.3473], ["C", 0.8333, 0.0, 0.3473], ["C", 0.6667, 0.1667, 0.3473], ["C", 0.8333, 0.5, 0.3473], ["C", 0.0, 0.8333, 0.3473], ["C", 0.0, 0.3333, 0.3473], ["H", 0.1667, 0.6667, 0.3251], ["H", 0.3333, 0.0, 0.3251], ["H", 0.1667, 0.1667, 0.3251], ["H", 0.3333, 0.5, 0.3251], ["H", 0.5, 0.8333, 0.3251], ["H", 0.5, 0.3333, 0.3251], ["H", 0.6667, 0.6667, 0.3251], ["H", 0.8333, 0.0, 0.3251], ["H", 0.6667, 0.1667, 0.3251], ["H", 0.8333, 0.5, 0.3251], ["H", 0.0, 0.8333, 0.3251], ["H", 0.0, 0.3333, 0.3251], ["Si", 0.0023, 0.5065, 0.9993], ["Si", 0.1632, 0.8364, 0.9973], ["Si", 0.9969, 0.0037, 0.0007], ["Si", 0.1661, 0.3404, 0.0018], ["Si", 0.335, 0.6697, 0.0007], ["Si", 0.3322, 0.1645, 0.0012], ["Si", 0.4933, 0.4945, 0.0009], ["Si", 0.6664, 0.8396, 0.001], ["Si", 0.4995, 0.0012, 0.9998], ["Si", 0.6595, 0.3298, 0.9975], ["Si", 0.8307, 0.6715, 0.0006], ["Si", 0.8367, 0.1739, 0.9968], ["C", 0.1686, 0.6724, 0.0128], ["C", 0.3318, 0.9991, 0.0129], ["C", 0.1658, 0.1694, 0.0129], ["C", 0.3336, 0.503, 0.014], ["C", 0.5001, 0.8363, 0.0134], ["C", 0.4973, 0.3319, 0.0134], ["C", 0.6623, 0.6674, 0.0124], ["C", 0.8328, 0.0048, 0.0129], ["C", 0.6668, 0.1683, 0.0118], ["C", 0.8293, 0.502, 0.0118], ["C", 0.9976, 0.8363, 0.0126], ["C", 0.9989, 0.3373, 0.0132], ["Si", 0.1671, 0.668, 0.0519], ["Si", 0.333, 0.9991, 0.0521], ["Si", 0.1663, 0.1669, 0.0524], ["Si", 0.3332, 0.5006, 0.0529], ["Si", 0.4999, 0.8342, 0.0525], ["Si", 0.5, 0.3327, 0.0524], ["Si", 0.6659, 0.6665, 0.0523], ["Si", 0.8332, 0.0014, 0.0522], ["Si", 0.6672, 0.1672, 0.0515], ["Si", 0.8323, 0.4999, 0.0516], ["Si", 0.9998, 0.8334, 0.0521], ["Si", 0.9991, 0.3337, 0.0521], ["C", 0.1667, 0.5, 0.0653], ["C", 0.3333, 0.8333, 0.0653], ["C", 0.1667, 1.0, 0.0653], ["C", 0.3333, 0.3333, 0.0653], ["C", 0.5, 0.6667, 0.0653], ["C", 0.5, 0.1667, 0.0653], ["C", 0.6667, 0.5, 0.0653], ["C", 0.8333, 0.8333, 0.0653], ["C", 0.6667, 1.0, 0.0653], ["C", 0.8333, 0.3333, 0.0653], ["C", 0.0, 0.6667, 0.0653], ["C", 0.0, 0.1667, 0.0653], ["Si", 0.1667, 0.5, 0.1047], ["Si", 0.3333, 0.8333, 0.1047], ["Si", 0.1667, 1.0, 0.1047], ["Si", 0.3333, 0.3333, 0.1047], ["Si", 0.5, 0.6667, 0.1047], ["Si", 0.5, 0.1667, 0.1047], ["Si", 0.6667, 0.5, 0.1047], ["Si", 0.8333, 0.8333, 0.1047], ["Si", 0.6667, 1.0, 0.1047], ["Si", 0.8333, 0.3333, 0.1047], ["Si", 0.0, 0.6667, 0.1047], ["Si", 0.0, 0.1667, 0.1047], ["C", 0.1667, 0.6667, 0.1178], ["C", 0.3333, 0.0, 0.1178], ["C", 0.1667, 0.1667, 0.1178], ["C", 0.3333, 0.5, 0.1178], ["C", 0.5, 0.8333, 0.1178], ["C", 0.5, 0.3333, 0.1178], ["C", 0.6667, 0.6667, 0.1178], ["C", 0.8333, 0.0, 0.1178], ["C", 0.6667, 0.1667, 0.1178], ["C", 0.8333, 0.5, 0.1178], ["C", 0.0, 0.8333, 0.1178], ["C", 0.0, 0.3333, 0.1178], ["Si", 0.1667, 0.6667, 0.1571], ["Si", 0.3333, 0.0, 0.1571], ["Si", 0.1667, 0.1667, 0.1571], ["Si", 0.3333, 0.5, 0.1571], ["Si", 0.5, 0.8333, 0.1571], ["Si", 0.5, 0.3333, 0.1571], ["Si", 0.6667, 0.6667, 0.1571], ["Si", 0.8333, 0.0, 0.1571], ["Si", 0.6667, 0.1667, 0.1571], ["Si", 0.8333, 0.5, 0.1571], ["Si", 0.0, 0.8333, 0.1571], ["Si", 0.0, 0.3333, 0.1571], ["C", 1.0, 0.5, 0.1701], ["C", 0.1667, 0.8333, 0.1701], ["C", 0.0, 0.0, 0.1701], ["C", 0.1667, 0.3333, 0.1701], ["C", 0.3333, 0.6667, 0.1701], ["C", 0.3333, 0.1667, 0.1701], ["C", 0.5, 0.5, 0.1701], ["C", 0.6667, 0.8333, 0.1701], ["C", 0.5, 1.0, 0.1701], ["C", 0.6667, 0.3333, 0.1701], ["C", 0.8333, 0.6667, 0.1701], ["C", 0.8333, 0.1667, 0.1701], ["Si", 1.0, 0.5, 0.2094], ["Si", 0.1667, 0.8333, 0.2094], ["Si", 0.0, 0.0, 0.2094], ["Si", 0.1667, 0.3333, 0.2094], ["Si", 0.3333, 0.6667, 0.2094], ["Si", 0.3333, 0.1667, 0.2094], ["Si", 0.5, 0.5, 0.2094], ["Si", 0.6667, 0.8333, 0.2094], ["Si", 0.5, 1.0, 0.2094], ["Si", 0.6667, 0.3333, 0.2094], ["Si", 0.8333, 0.6667, 0.2094], ["Si", 0.8333, 0.1667, 0.2094], ["C", 0.1667, 0.6667, 0.2226], ["C", 0.3333, 0.0, 0.2226], ["C", 0.1667, 0.1667, 0.2226], ["C", 0.3333, 0.5, 0.2226], ["C", 0.5, 0.8333, 0.2226], ["C", 0.5, 0.3333, 0.2226], ["C", 0.6667, 0.6667, 0.2226], ["C", 0.8333, 0.0, 0.2226], ["C", 0.6667, 0.1667, 0.2226], ["C", 0.8333, 0.5, 0.2226], ["C", 0.0, 0.8333, 0.2226], ["C", 0.0, 0.3333, 0.2226], ["H", 0.1667, 0.6667, 0.2448], ["H", 0.3333, 0.0, 0.2448], ["H", 0.1667, 0.1667, 0.2448], ["H", 0.3333, 0.5, 0.2448], ["H", 0.5, 0.8333, 0.2448], ["H", 0.5, 0.3333, 0.2448], ["H", 0.6667, 0.6667, 0.2448], ["H", 0.8333, 0.0, 0.2448], ["H", 0.6667, 0.1667, 0.2448], ["H", 0.8333, 0.5, 0.2448], ["H", 0.0, 0.8333, 0.2448], ["H", 0.0, 0.3333, 0.2448], ["O", 0.327, 0.1569, 0.9667], ["O", 0.334, 0.15, 0.6028], ["Mg", 0.4791, 0.9936, 0.893], ["O", 0.3093, 0.9839, 0.708], ["O", 0.585, 0.1725, 0.6557], ["O", 0.0555, 0.6178, 0.6489], ["Mg", 0.091, 0.4873, 0.676], ["Al", 0.7404, 0.3069, 0.6753], ["Mg", 0.1749, 0.1857, 0.9519], ["O", 0.3471, 0.6704, 0.9664], ["N", 0.6504, 0.7833, 0.7531], ["O", 0.6101, 0.0282, 0.742], ["O", 0.3895, 0.1916, 0.7541], ["Mg", 0.5676, 0.8941, 0.7751], ["Mg", 0.8449, 0.0856, 0.887], ["O", 0.8215, 0.6774, 0.9642], ["Mg", 0.6593, 0.6579, 0.6218], ["Mg", 0.6299, 0.8008, 0.8947], ["Mg", 0.9767, 0.252, 0.8371], ["Al", 0.1022, 0.4969, 0.7406], ["N", 0.6016, 0.7481, 0.8545], ["N", 0.282, 0.2919, 0.9159], ["Mg", 0.349, 0.161, 0.7934], ["O", 0.6346, 0.699, 0.6619], ["N", 0.157, 0.8424, 0.9619], ["Mg", 0.4409, 0.6849, 0.6715], ["N", 0.0764, 0.5988, 0.7115], ["O", 0.2016, 0.5706, 0.8619], ["Mg", 0.4916, 0.8341, 0.6204], ["O", 0.0688, 0.0991, 0.7604], ["Mg", 0.9454, 0.1519, 0.685], ["Mg", 0.0214, 0.3637, 0.9469], ["O", 0.6, 0.96, 0.8122], ["Mg", 0.8245, 0.8652, 0.6738], ["Mg", 0.2987, 0.3302, 0.6807], ["O", 0.8321, 0.8879, 0.8107], ["Mg", 0.8535, 0.5109, 0.625], ["O", 0.0629, 0.234, 0.8723], ["Al", 0.5086, 0.5705, 0.8339], ["N", 0.8463, 0.1792, 0.9613], ["Mg", 0.989, 0.8499, 0.9451], ["N", 0.3183, 0.6596, 0.6055], ["Mg", 0.8198, 0.9995, 0.9431], ["O", 0.6444, 0.2644, 0.708], ["Mg", 0.2211, 0.426, 0.8877], ["N", 0.8886, 0.373, 0.8245], ["Mg", 0.3153, 0.4881, 0.6219], ["N", 0.0508, 0.7435, 0.8643], ["N", 0.3139, 0.1678, 0.6572], ["Mg", 0.4249, 0.9756, 0.8139], ["Mg", 0.3881, 0.7245, 0.847], ["O", 0.0209, 0.9963, 0.603], ["O", 0.5067, 0.0057, 0.6037], ["N", 0.4632, 0.4296, 0.7101], ["Mg", 0.1398, 0.8092, 0.7799], ["O", 0.1303, 0.1806, 0.7016], ["Mg", 0.8282, 0.5018, 0.9555], ["N", 0.8436, 0.6792, 0.6079], ["Mg", 0.0115, 0.8311, 0.6279], ["Mg", 0.7481, 0.2464, 0.7406], ["Mg", 0.6951, 0.178, 0.8276], ["O", 0.4713, 0.1567, 0.9121], ["Mg", 0.5686, 0.3608, 0.7365], ["O", 0.1756, 0.3507, 0.9675], ["O", 0.1071, 0.214, 0.8122], ["O", 0.6671, 0.8411, 0.9664], ["Al", 0.1985, 0.9163, 0.85], ["O", 0.0858, 0.6036, 0.7718], ["Mg", 0.6617, 0.1562, 0.943], ["Mg", 0.7406, 0.7171, 0.7848], ["Mg", 0.4031, 0.2579, 0.8856], ["O", 0.4845, 0.4836, 0.9663], ["Mg", 0.0274, 0.0073, 0.7984], ["Mg", 0.177, 0.1545, 0.6251], ["Mg", 0.3343, 0.5019, 0.9411], ["Mg", 0.1878, 0.6874, 0.8916], ["O", 0.3531, 0.8643, 0.7762], ["N", 0.6487, 0.3255, 0.9617], ["Al", 0.7089, 0.9084, 0.832], ["O", 0.3916, 0.6192, 0.8143], ["O", 0.9916, 0.8331, 0.6723], ["Mg", 0.4715, 0.3068, 0.9428], ["Mg", 0.4941, 0.3119, 0.6241], ["Mg", 0.0866, 0.279, 0.7742], ["Mg", 0.2933, 0.801, 0.6962], ["Mg", 0.0203, 0.5541, 0.8459], ["Mg", 0.2225, 0.2442, 0.8445], ["O", 0.4972, 0.9937, 0.9652], ["Mg", 0.9642, 0.6439, 0.681], ["O", 0.935, 0.0401, 0.6518], ["N", 0.3608, 0.8214, 0.6539], ["Mg", 0.454, 0.5898, 0.734], ["O", 0.178, 0.8339, 0.6065], ["Mg", 0.9037, 0.7974, 0.8754], ["N", 0.4858, 0.4833, 0.6081], ["Mg", 0.9216, 0.6098, 0.7456], ["N", 0.0081, 0.5187, 0.9647], ["O", 0.3609, 0.9003, 0.853], ["O", 0.9498, 0.3232, 0.7532], ["N", 0.2502, 0.4668, 0.7527], ["Mg", 0.8511, 0.9976, 0.6164], ["Mg", 0.4975, 0.8317, 0.9415], ["O", 0.401, 0.4119, 0.8561], ["Al", 0.2114, 0.7081, 0.6283], ["O", 0.8051, 0.9641, 0.7071], ["Mg", 0.1133, 0.1087, 0.8954], ["Mg", 0.1857, 0.6778, 0.9478], ["N", 0.6777, 0.3418, 0.6064], ["Mg", 0.4554, 0.1533, 0.6862], ["Mg", 0.6749, 0.1724, 0.6212], ["N", 0.9126, 0.9277, 0.9075], ["Mg", 0.3715, 0.018, 0.6335], ["O", 0.7658, 0.4877, 0.6681], ["O", 0.2273, 0.0832, 0.865], ["Mg", 0.1593, 0.0218, 0.6857], ["O", 0.1887, 0.9563, 0.8112], ["Mg", 0.2502, 0.2485, 0.736], ["O", 0.9993, 0.4831, 0.6031], ["Mg", 0.6483, 0.394, 0.801], ["Mg", 0.9865, 0.3223, 0.6253], ["O", 0.8337, 0.1596, 0.6034], ["O", 0.166, 0.516, 0.9186], ["Mg", 0.6378, 0.6612, 0.9511], ["O", 0.997, 0.011, 0.9658], ["N", 0.7468, 0.4277, 0.7618], ["O", 0.6246, 0.5551, 0.8101], ["O", 0.5153, 0.6619, 0.9219], ["O", 0.9526, 0.7906, 0.7633], ["Mg", 0.9092, 0.4243, 0.785], ["Mg", 0.4146, 0.0215, 0.744], ["Al", 0.6326, 0.8891, 0.7243], ["N", 0.5196, 0.1921, 0.8149], ["N", 0.9047, 0.302, 0.6658], ["N", 0.6603, 0.9978, 0.9113], ["O", 0.4612, 0.763, 0.709], ["Mg", 0.8984, 0.93, 0.7434], ["O", 0.7934, 0.0809, 0.8488], ["O", 0.3299, 0.8336, 0.9168], ["Mg", 0.2858, 0.6211, 0.783], ["Mg", 0.6196, 0.5299, 0.6822], ["Mg", 0.3378, 0.9954, 0.9434], ["O", 0.2699, 0.484, 0.6623], ["O", 0.1502, 0.3113, 0.6055], ["O", 0.6646, 0.8362, 0.6047]]}, "definitions": "The barrier for holes is the channel's valence edge less the insulator's, and that for electrons is the insulator's conduction edge less the channel's. By our own rule, the glass's valence edge passes over one filled level for every 20 anions, which in oxides usually puts it 0.2 to 0.7 eV under the highest, and with nitrogen can put it further. Its conduction edge passes over up to as many empty levels that are spread over fewer than ten atoms.", "run_times": ["r²SCAN and HSE06 on the channel's crystal (8 atoms): 8 s on 16 vCPUs (Intel Xeon).", "melt, quench and vibrations of the glass with PET-MAD, 6 runs (134 atoms): 2,423 to 3,754 s each on 4 vCPUs (AMD EPYC).", "r²SCAN relaxation of the glass in the DFT code, 6 runs (134 atoms): 87 to 410 s each on 16 vCPUs (AMD EPYC, Intel Xeon).", "levels of the glass in the DFT code, once with HSE06 and twice with dielectric-dependent PBE0, 6 runs (134 atoms): 438 to 1,055 s each on 16 vCPUs (Intel Xeon).", "melt and quench of the insulator on the channel with PET-MAD, 10 runs (312 atoms): 592 to 1,809 s each on 16 vCPUs (AMD EPYC, Intel Xeon).", "r²SCAN relaxation of the stack in the DFT code, 10 runs (408 atoms): 209 to 446 s each on 16 vCPUs (AMD EPYC, Intel Xeon)."]}